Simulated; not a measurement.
{"formula": "EuBiW2O9", "space_group": "Pnma", "property": "relaxed structure and ground state", "method": {"name": "HSEsol", "program": "dft", "in_general": "The crystal is relaxed with density functional theory in a plane-wave PAW code, using HSEsol, a hybrid of PBEsol with a quarter of exact exchange at short range, with spin. DFT starts from a learned potential's guess (PET-MAD or PET-OMat) where that lies near the starting structure, and from the starting structure too where the guess goes far. A few collinear magnetic orders are tried wherever a moment survives, and the relaxation keeps the starting symmetry unless such an order lowers it. All this is at 0 K, for perfectly ordered crystals, without zero-point energy, spin–orbit coupling, a Hubbard U or long-range dispersion forces. Here r²SCAN relaxes each crystal first and searches its magnetic orders. HSEsol then relaxes it again on a coarser k-mesh, and its energy is corrected to the usual mesh by the change that r²SCAN shows between the two. In HSE06, where we tested it, that leaves an error of about 2 meV per atom in an insulator, and up to 20 in a metal. Where both functionals give a crystal no moments and a gap of over 0.15 eV, and r²SCAN shows that the coarser mesh displaces its structure, that is corrected in the same way.", "caveats": ["Spin–orbit coupling, which is left out, may narrow this gap. In our tests on 266 insulators with bismuth, pooled over methods from PBE and r²SCAN to hybrids and G₀W₀, it took 0.45 eV off the gap in the median, and up to 1.7.", "HSEsol keeps HSE06's screening length, which HSE06's authors chose partly by its agreement with 13 solids' measured band gaps, and this crystal may have been among them."]}, "notes": ["Eu's 4f electrons are in the valence. Functionals often place such levels poorly, and we haven't tested HSEsol on them."], "caution": "Some of these results are doubtful; see the notes after them.", "structure": {"cell": {"a": 32.171, "b": 5.616, "c": 3.941}, "sites": [["Eu", "4c", 0.167, 0.25, 0.2323], ["Bi", "4c", 0.0272, 0.25, 0.8], ["W", "4c", 0.294, 0.25, 0.2935], ["W", "4c", 0.4218, 0.25, 0.7912], ["O", "4c", 0.2401, 0.25, 0.2243], ["O", "4c", 0.2979, 0.25, 0.743], ["O", "4c", 0.4279, 0.25, 0.2413], ["O", "8d", 0.0283, 0.5226, 0.2333], ["O", "8d", 0.1117, 0.5036, 0.2329], ["O", "8d", 0.1786, 0.0248, 0.7287]], "relaxed_in": "HSEsol", "starting_structure": "a measured one from the Crystallography Open Database", "before_relaxation": {"space_group": "Pnma", "cell": {"a": 32.295, "b": 5.652, "c": 3.985}, "sites": [["Eu", "4c", 0.1667, 0.25, 0.2364], ["Bi", "4c", 0.0276, 0.25, 0.794], ["W", "4c", 0.294, 0.25, 0.3002], ["W", "4c", 0.422, 0.25, 0.7976], ["O", "4c", 0.2414, 0.25, 0.226], ["O", "4c", 0.2984, 0.25, 0.742], ["O", "4c", 0.4269, 0.25, 0.243], ["O", "8d", 0.0281, 0.5237, 0.2357], ["O", "8d", 0.1114, 0.5047, 0.2329], ["O", "8d", 0.1788, 0.0254, 0.7294]]}}, "values": {"volume_Å3_per_atom": 13.69, "density_g_per_cm3": 8.14, "formation_energy_eV_per_atom": -2.25, "band_gap_eV": 2.84, "least_direct_gap_eV": 2.85, "magnetic_order": "ferromagnetic", "net_spin_moment_μB_per_formula_unit": 6.0, "largest_atomic_spin_moment_μB": 5.87}, "measured": ["The calculation began from the structure of COD 7016236 (Li et al., Dalton Transactions, 2011, doi:10.1039/c1dt10460h)."], "notes_on_the_results": {"notes": ["Relaxed EuBiW₂O₉: space group Pnma, 52 atoms in the primitive cell, 13.69 Å³ per atom, 8.14 g/cm³", "Neighbours: Eu has 7 O at 2.28 to 2.38 Å [2 more O at 3.03 Å]. Bi has 6 O (2 at 2.20, 2 at 2.29 and 2 at 2.71 Å) [2 more O at 3.17 Å]. W1 has 5 O (4 at 1.75 to 1.80 and 1 at 2.17 Å) [WO₅ trigonal bipyramid]. W2 has 6 O (3 at 1.77 to 1.78 and 3 at 2.06 to 2.18 Å) [WO₆ octahedron, uneven bonds, angles 77 to 103°]. O1 and O5 have 1 W at 1.75 to 1.77 Å and 1 Eu at 2.28 to 2.35 Å. O2 and O3 have 2 W (1 at 1.78 and 1 at 2.17 to 2.18 Å) (169 to 173° apart). O4 has 1 W at 2.06 Å and 3 Bi (1 at 2.20, 1 at 2.29 and 1 at 2.71 Å). O6 has 1 W at 1.80 Å and 2 Eu at 2.36 and 2.38 Å. The shortest Bi–W distance is 3.41 Å, Eu–W 3.53 Å, Bi–Bi 3.66 Å, Eu–Eu 3.94 Å and W–W 3.94 Å.", "DFT ends in this structure both from the starting structure and from a learned potential's guess. Those two relaxations were in r²SCAN, from whose result HSEsol went on.", "Formation energy: −2.250 eV per atom, from distorted bcc Eu (space group Cmme, antiferromagnetic in the lowest state that our search found in HSEsol), rhombohedral Bi (space group R-3m), bcc W (space group Im-3m) and O₂ molecules.", "A moment of about 6 μB marks Eu as trivalent, or nearly so. The real trivalent ion has no moment in its ground state, since its orbital moment, which is left out here, cancels its spin. Functionals also tend to put its one empty majority-spin 4f level too low, which can make a gap far too narrow.", "Magnetism: undecided, since HSEsol can't rank its best parallel and opposed orders. The results here are for the one that is ferromagnetic, with a net moment of 6.00 μB per formula unit (μ₀M = 0.393 T). The moments within atomic spheres, whose radii are about 0.4 of each atom's shortest bond and so grow with it, are Eu 5.87 μB. r²SCAN searched the magnetic orders from five collinear starts, and its best with opposed spins was then relaxed in HSEsol too. In HSEsol that lies within 0.1 meV per Eu of parallel spins, which is too little to rank them.", "r²SCAN had relaxed the crystal to 14.09 Å³ per atom.", "Band gap (HSEsol): 2.84 eV, indirect, from a point near k = (0.16, 0.31, 0) to a point near k = (0, 0, 0.2). Both edges belong to the majority spin. The least direct gap within one spin is 2.85 eV, at a point near k = (0.16, 0.31, 0). Spin–orbit coupling, which is left out, may narrow this gap. In our tests on 266 insulators with bismuth, pooled over methods from PBE and r²SCAN to hybrids and G₀W₀, it took 0.45 eV off the gap in the median, and up to 1.7. On this structure r²SCAN's gap is 0.45 eV, from a point near k = (0.03, 0.35, 0.5) to a point near k = (0, 0.29, 0.08), and its least direct gap within one spin is 0.50 eV. Here k is in the reciprocal axes of the conventional cell."], "on_the_method": {"caveats": ["A moment of about 6 μB marks Eu as trivalent, or nearly so. The real trivalent ion has no moment in its ground state, since its orbital moment, which is left out here, cancels its spin. Functionals also tend to put its one empty majority-spin 4f level too low, which can make a gap far too narrow."]}}, "run_times": {"this_calculation": ["The learned potential PET-OMat, first guess at the structure, which DFT may not use (52 atoms): 15 s on 4 vCPUs (AMD EPYC).", "r²SCAN single point, 14 runs (52 atoms, spin-polarised): from 41 s (35 k-points, light settings) to 3.0 min (128 k-points) on 16 vCPUs, summing to 23 min.", "r²SCAN single point, 2 runs (52 atoms, 8 k-points, spin-polarised): 42 to 47 s each on 4 vCPUs (AMD EPYC).", "r²SCAN relaxation, 2 runs (52 atoms, spin-polarised): 1.7 min (20 k-points, 8 steps) and 2.2 min (60 k-points, 11 steps) on 16 vCPUs.", "HSEsol single point, 4 runs (52 atoms, 8 k-points, spin-polarised): 10 to 24 min each on 32 vCPUs, summing to 56 min.", "PBEsol+U single point, 4 runs (52 atoms, 12 k-points, spin-polarised): 58 s to 2.2 min each on 4 vCPUs, summing to 5.6 min.", "PBEsol+U search for the lowest filling of the orbitals, 2 runs (52 atoms, 12 k-points, spin-polarised, light settings): 5.3 to 11 min each on 16 vCPUs (Intel Xeon).", "HSEsol relaxation, 2 runs (52 atoms, 8 k-points, spin-polarised, 7 steps): 41 to 51 min each on 32 vCPUs (AMD EPYC).", "r²SCAN single point with band energies, 3 runs (52 atoms, 60 k-points, spin-polarised): from 90 s (bands at 24 k-points) to 6.0 min (bands at 71 k-points) on 16 vCPUs, summing to 11 min.", "HSEsol single point with band energies (52 atoms, 15 k-points, bands at 5 k-points, spin-polarised): 22 min on 32 vCPUs (Intel Xeon).", "Together these used 106 vCPU-hours."]}}